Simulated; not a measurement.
{"formula": "Pd4AuBi", "space_group": "C2/m", "property": "relaxed structure and formation energy", "method": {"name": "r²SCAN", "program": "dft", "known_error": "On alloys and other crystals with few anions or none in our tests, it missed measured formation enthalpies by 0.05 eV per atom and volumes by 1.5% on average. Its competing phases and elements may have used one too. Put on one zero, their energies agreed within 0.13 meV per atom in nine of ten, but about one magnetic run in fifty ended in another state."}, "notes": ["A learned potential took the relaxation's first steps, and DFT finished it. No distortion of lower symmetry was looked for, except any that an order of spins or orbitals brings, so the crystal may be unstable against one.", "The values with spin–orbit coupling rest on a further run, with no atom moved. All the others leave it out. In our tests on four compounds of Pb, formation energies lay 0.12 eV per atom below measured enthalpies on average without the coupling, and 0.03 below with it.", "The hull is built from a list of measured and predicted phases of these elements, in the same method. Most of those were relaxed by a learned potential and then loosely by DFT, which in a few left the potential's cell as it was.", "In our tests the cohesive energies of 22 transition metals missed by 0.4 eV per atom on average, and a compound carries its elements' errors in proportion.", "Without spin–orbit coupling, which lowers free atoms of Tl, Pb, Bi and Po, the cohesive energy is too high.", "The states at the Fermi level are averaged over about 0.1 eV.", "A label such as Pd1 counts that element's sites, in the structure's order.", "The formation energy is relative to fcc Pd (ferromagnetic in r²SCAN, unlike the real metal; the moments lower that metal by about 10 meV per Pd atom), fcc Au and rhombohedral Bi.", "Our list of phases has no other structure of this formula, so none was compared."], "structure": {"cell": {"a": 4.943, "b": 8.676, "c": 4.912, "beta": 105.54}, "sites": [["Pd", "4g", 0, 0.3306, 0], ["Pd", "4h", 0, 0.1648, 0.5], ["Au", "2a", 0, 0, 0], ["Bi", "2d", 0, 0.5, 0.5]], "relaxed_in": "r²SCAN", "before_relaxation": {"source": "a calculated one from the Alexandria database", "space_group": "C2/m", "cell": {"a": 4.991, "b": 8.772, "c": 4.957, "beta": 105.74}, "sites": [["Pd", "4g", 0, 0.3299, 0], ["Pd", "4h", 0, 0.1647, 0.5], ["Au", "2a", 0, 0, 0], ["Bi", "2d", 0, 0.5, 0.5]]}}, "values": {"formation_energy_eV_per_atom": -0.179, "energy_above_hull_meV_per_atom": 27, "cohesive_energy_eV_per_atom": 3.86, "band_gap_eV": 0.0, "states_at_fermi_level_per_eV_per_atom": 0.44, "unenhanced_sommerfeld_coefficient_mJ_per_K2_per_mol_of_atoms": 1.03, "density_g_per_cm3": 13.61, "volume_Å3_per_atom": 16.91, "magnetic_order": "none", "formation_energy_with_spin_orbit_eV_per_atom": -0.139, "band_gap_with_spin_orbit_eV": 0.0, "states_at_fermi_level_with_spin_orbit_per_eV_per_atom": 0.47, "dimensions_of_bonding": 3, "is_polar": false, "nearest_neighbours_Å": {"Pd–Au": 2.84, "Pd–Pd": 2.84, "Pd–Bi": 2.86}, "neighbours": {"Pd1": "7 Pd at 2.84 to 2.98 Å, 2 Bi at 2.86 Å and 3 Au (1 at 2.87 and 2 at 2.88 Å) [cuboctahedron]", "Pd2": "2 Au at 2.84 Å, 7 Pd at 2.85 to 2.98 Å and 3 Bi (2 at 2.86 and 1 at 2.91 Å) [cuboctahedron]", "Au": "10 Pd (4 at 2.84, 2 at 2.87 and 4 at 2.88 Å) and 2 Bi at 2.98 Å [cuboctahedron]", "Bi": "10 Pd (8 at 2.86 and 2 at 2.91 Å) and 2 Au at 2.98 Å [cuboctahedron]"}, "lowest_mixture_of_other_formulas": [{"formula": "Pd5Au2Bi", "space_group": "I4/mmm", "share_of_atoms": 0.606, "formation_energy_eV_per_atom": -0.19, "structure_is_from": "Alexandria"}, {"formula": "Pd5Bi2", "space_group": "C2/m", "share_of_atoms": 0.212, "formation_energy_eV_per_atom": -0.256, "structure_is_from": "the Materials Project"}, {"formula": "Pd9AuBi2", "space_group": "P4/mmm", "share_of_atoms": 0.182, "formation_energy_eV_per_atom": -0.2, "structure_is_from": "Alexandria"}], "energy_above_that_mixture_meV_per_atom": 27}, "notes_on_the_results": {"notes": ["The relaxed crystal is itself among the listed phases, one from Alexandria.", "No lower state came from starting with parallel spins."]}, "run_times": {"relaxation_and_ground_state": ["The learned potential PET-MAD, first guess at the structure, which DFT may not use (6 atoms): 14 s on 4 vCPUs (Intel Xeon).", "r²SCAN single point, 5 runs (6 atoms): from 11 s (96 k-points, spin-polarised) to 37 s (840 k-points) on 4 vCPUs (AMD EPYC), summing to 99 s.", "r²SCAN relaxation (6 atoms, 378 k-points, 5 steps): 11 s on 16 vCPUs (AMD EPYC).", "r²SCAN single point with band energies (6 atoms, 8×8×8 k-mesh, bands at 674 k-points): 16 s on 16 vCPUs (AMD EPYC).", "r²SCAN single point with density of states (6 atoms, 192 k-points, 1,536-point k-mesh for the density of states): 10 s on 16 vCPUs (AMD EPYC).", "r²SCAN+SOC single point with density of states (6 atoms, 192 k-points, 1,536-point k-mesh for the density of states): 31 s on 16 vCPUs (AMD EPYC).", "Together these used 26 vCPU-minutes."]}}